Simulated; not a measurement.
{"formula": "BaNiNpO6", "space_group": "C2", "property": "magnetic ordering temperature, exchange couplings and magnons", "method": {"name": "r²SCAN+U (U = 2.4 eV on Ni and 1 eV on Np) fit to collinear orders' energies, with a classical Monte Carlo", "program": "The DFT code and UppASD 6.0.2", "known_error": "On oxides and fluorides with a U it was mostly too low, and came within a quarter of the measured ordering temperature for 7 of 9 in our first test but only 1 of 11 in a second, where it gave 0.1 to 2 times the measured one, and it was far too high for a ferromagnetic iodide."}, "notes": ["These values belong to the calculated collinear order, which may well not be the real one, and another order would have others.", "The couplings are from the energies of collinear orders, with the relaxed crystal held. 20 runs were made, in cells of up to 36 atoms. The k-meshes have 18 to 45 points.", "The model leaves out anisotropy, which can hold a collinear order against a small gain.", "The Curie–Weiss temperature is much rougher than an ordering temperature, and can have the wrong sign where couplings compete.", "A coupling's neighbours are the number of such pairs that an atom of its first site has, on average.", "With the same couplings, quantum spins S would have mean-field and Curie–Weiss temperatures (S + 1)/S times as large as these classical ones.", "With a U the couplings and magnons may still be too strong. Classical spins order too low, which can hide that in the temperature.", "The values leave out spin–orbit coupling.", "The remaining notes are on the crystal's structure and ground state.", "In our tests on oxides, the gap in r²SCAN with a U missed measured ones by 0.5 eV on average, and was about as often too wide as too narrow.", "With spin–orbit coupling a gap in r²SCAN+U is usually too narrow, so it needn't be nearer the real one than the gap without.", "r²SCAN+U can choose the wrong magnetic order, or give one to a crystal that really has none."], "caution": "Some of these results are doubtful; see the notes after them.", "structure": {"cell": {"a": 5.399, "b": 8.89, "c": 5.854, "beta": 92.12}, "sites": [["Ba", "2a", 0, 0, 0], ["Ni", "2b", 0, 0.6819, 0.5], ["Np", "2b", 0, 0.3463, 0.5], ["O", "4c", 0.1224, 0.5229, 0.6893], ["O", "4c", 0.176, 0.2051, 0.7033], ["O", "4c", 0.1772, 0.8253, 0.6783]], "relaxed_in": "r²SCAN+U (U = 2.4 eV on Ni and 1 eV on Np)", "starting_structure": "a calculated one from the Alexandria database"}, "values": {"neel_temperature_K": null, "mean_field_temperature_K": null, "curie_weiss_temperature_K": -2.9, "model_keeps_the_order": false, "magnon_bandwidth_meV": null, "mean_spins_with_what_they_induce_μB": {"Ni": 1.0}, "chief_couplings": [{"pair": "Ni–Ni", "distance_Å": 5.2, "neighbours": 4, "spins": "half opposed", "J_meV": 0.13}, {"pair": "Ni–Ni", "distance_Å": 5.4, "neighbours": 2, "spins": "opposed", "J_meV": -0.64}, {"pair": "Ni–Ni", "distance_Å": 7.82, "neighbours": 2, "spins": "opposed", "J_meV": -0.02}, {"pair": "Ni–Ni", "distance_Å": 7.91, "neighbours": 4, "spins": "half opposed", "J_meV": 0.01}, {"pair": "Ni–Ni", "distance_Å": 8.11, "neighbours": 2, "spins": "opposed", "J_meV": -0.01}]}, "ground_state": {"method": "r²SCAN+U", "program": "dft", "energy_above_hull_meV_per_atom": 165, "magnetic_order": "antiferromagnetic"}, "notes_on_the_results": {"notes": ["They are fitted to E = −Σ J e·e over pairs of unit vectors, so a positive J favours parallel spins. There are 7 couplings, out to 8.1 Å, which take in those of longer bonds. Of the couplings, 2 are too small to tell from none, and taken as none. The fit misses the energies by 0.01 meV per spin, where those energies span 1.6 meV per spin.", "All of one atom's couplings add up to: Ni +1.33 meV. In such a sum each counts as positive where it favours this order. In the model, parallel spins lie 1.0 meV per spin above this order, with the structure held.", "Cooled in UppASD, the model ends in a spiral or canted state, 0.02 meV per spin below this order. That gain is 3.5% of the cooled state's energy. In that state the Ni–Ni pairs at 5.20 Å that are opposed in this order have a mean cosine of +0.05, and the Ni–Ni pairs at 5.20 Å that are parallel in this order have a mean cosine of +0.12.", "In a classical Monte Carlo (UppASD) the cooled state orders at 1.7 K, against 5.3 K in mean field. Since that state isn't the collinear order that was calculated, neither of its temperatures is given as a value."]}, "run_times": {"this_property": ["r²SCAN+U single point, 14 runs (spin-polarised): from 19 s (18 atoms, 36 k-points) to 3.0 min (36 atoms, 3×3×3 k-mesh) on 16 vCPUs, summing to 22 min.", "r²SCAN+U single point, 6 runs (18 atoms, spin-polarised): from 2.5 min to 3.6 min (both of those: 36 k-points) on 4 vCPUs (Intel Xeon), summing to 18 min.", "UppASD, classical Heisenberg Monte Carlo temperature scan with the model's ground state (2 spins and 14 couplings per cell, supercells of some thousands of spins): 19 s on 16 vCPUs (AMD EPYC).", "Together these used 7.2 vCPU-hours."]}}